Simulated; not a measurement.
{"formula": "Zr5Ga", "space_group": "P-62m", "property": "electric field gradients and quadrupole couplings", "method": {"name": "r²SCAN", "program": "dft", "known_error": "In our tests on 74 crystals, 83 quadrupole couplings of various elements lay typically 10% from the measured ones, and within 25% four times in five, though small ones can be far off."}, "notes": ["The gradients are for atoms at rest. Vzz is the tensor's principal value of largest size. A coupling is the size of eQVzz/h, for the isotope's tabulated quadrupole moment Q (Stone, IAEA, INDC(NDS)-0833, 2021). A site's number counts its element's sites in the structure's order."], "caution": "Some of these results are doubtful; see the notes after them.", "values": {"sites": {"Zr1": {"Vzz_1e21_V_per_m2": 4.06, "asymmetry": 0.0, "isotope": "91Zr", "quadrupole_coupling_size_MHz": 17.3, "highest_NQR_line_MHz": 5.18}, "Zr2": {"Vzz_1e21_V_per_m2": -2.54, "asymmetry": 0.0, "isotope": "91Zr", "quadrupole_coupling_size_MHz": 10.8, "highest_NQR_line_MHz": 3.24}, "Ga": {"Vzz_1e21_V_per_m2": -1.53, "asymmetry": 0.0, "Vzz_axis": "along c", "isotope": "69Ga", "quadrupole_coupling_size_MHz": 6.33, "highest_NQR_line_MHz": 3.16}}}, "structure": {"cell": {"a": 5.476, "c": 5.056}, "sites": [["Zr", "2c", "1/3", "2/3", 0], ["Zr", "3g", 0.3154, 0, 0.5], ["Ga", "1a", 0, 0, 0]], "relaxed_in": "r²SCAN", "starting_structure": "a calculated one from the Open Quantum Materials Database"}, "ground_state": {"method": "r²SCAN", "program": "dft", "energy_above_hull_meV_per_atom": 117, "magnetic_order": "none"}, "notes_on_the_results": {"notes": ["By Löwdin's projections, Ga's p orbital along the axis of Vzz holds 0.88 electrons, and the two across it 0.86 each on average. These counts move charge from anions to cations, so they compare only between sites with like neighbours, and to about 0.03 electron. In our tests an imbalance of under 0.2 electron followed the gradient poorly.", "At Zr1 and Zr2, a coarser mesh of k-points may change the gradient by up to a quarter, or by 0.04 × 10²¹ V/m² where it is small.", "The remaining notes are on the crystal's structure and ground state.", "Another structure of this formula, one from Alexandria in space group Cmmm, lies 47 meV per atom below the crystal."]}, "run_times": {"this_property": ["r²SCAN single point with electric field gradients, 2 runs (6 atoms): 27 s (1,872 k-points) and 44 s (3,600 k-points) on 4 vCPUs (Intel Xeon).", "r²SCAN single point (6 atoms, 810 k-points): 25 s on 4 vCPUs (Intel Xeon).", "Together these used 6.4 vCPU-minutes."]}}